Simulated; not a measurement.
{"formula": "CsFe(SO4)2", "space_group": "P-3m1", "property": "band gap and magnetic moments under pressure", "method": {"name": "r²SCAN+U (U = 2.5 eV on Fe), from cells of slightly less and more volume with the shape and atoms relaxed, at 0 K", "program": "dft", "known_error": "In our tests of r²SCAN on nine mostly stiff crystals without moments, the gap's dE/d ln V was on average 1.0 eV from the measured one and its dE/dP 7 meV per GPa, though a soft crystal's error per GPa can be many times that, and those tests say nothing of a magnet's slopes."}, "notes": ["The remaining notes are on the crystal's structure and ground state.", "In our tests on oxides, the gap in r²SCAN with a U missed measured ones by 0.5 eV on average, and was about as often too wide as too narrow.", "r²SCAN+U can choose the wrong magnetic order, or give one to a crystal that really has none."], "caution": "Some of these results are doubtful; see the notes after them.", "structure": {"cell": {"a": 5.165, "c": 8.5}, "sites": [["Cs", "1a", 0, 0, 0], ["Fe", "1b", 0, 0, 0.5], ["S", "2d", "1/3", "2/3", 0.3003], ["O", "2d", "1/3", "2/3", 0.1296], ["O", "6i", 0.1775, 0.8225, 0.3588]], "relaxed_in": "r²SCAN+U (U = 2.5 eV on Fe)", "starting_structure": "a calculated one from the Materials Cloud three-dimensional crystals database, as copied in the data set Massive Atomic Diversity"}, "values": {"gap_slope_with_pressure_meV_per_GPa": null, "gap_slope_with_log_volume_eV": null, "least_direct_gap_slope_with_log_volume_eV": null, "log_moment_slope_with_log_volume": null, "hydrostatic_bulk_modulus_GPa": null}, "ground_state": {"method": "r²SCAN+U", "program": "dft", "energy_above_hull_meV_per_atom": 28, "band_gap_eV": 2.2, "magnetic_order": "antiferromagnetic"}, "notes_on_the_results": {"notes": ["Under pressure the cell has a strain that costs next to nothing, so no slope is given.", "A small strain leads to a lower energy, so the structure may be unstable, and these results are for it with its symmetry kept.", "The remaining notes are on the crystal's structure and ground state.", "The crystal lies 28 meV per atom above another structure of this formula, one from the Materials Project in space group P-3.", "A non-collinear magnetic order, of which none was calculated, is likely to be lower."]}, "run_times": {"this_property": ["r²SCAN+U relaxation in a fixed cell, 5 runs (24 atoms, 90 k-points, spin-polarised): from 43 s (4 steps) to 97 s (11 steps) on 16 vCPUs, summing to 5.5 min."]}}